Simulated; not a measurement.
{"formula": "Pd14AuSn", "space_group": "Amm2", "property": "orbital make-up of the electronic states", "method": {"name": "r²SCAN, with Löwdin's projections of the states", "program": "our DFT code", "known_error": "In our tests on 61 crystals, our DFT code and VASP agreed within 0.05 eV on a centre and 1 point on a share nine times in ten, but another choice of orbitals often changes a share by 10 to 60% of itself, and typically moves a centre by 0.1 eV, or by 0.3 for an early metal's d and 0.7 for a metal's p."}, "notes": ["Our DFT code projects the states on free atoms' orbitals, made orthogonal by Löwdin's method, and our own script averages over energy, so counts and shares are approximate.", "A shell's centre is the mean energy of the middle 80% of its filled states, over all its element's atoms, and its marks are the means around their 10% and 90% points. Its count includes its share of the bonds, so a formally empty shell has one too.", "Energies are from the Fermi level, and states are counted down to −12 eV, or −17 for Sn 5s and Sn 5p. A shell may have gaps between its marks, so its centre is a mean and needn't be a level. Weight in a distant band can pull a mark far out, and the centre too.", "Densities of states are of both spins, and are converged to about 5%, except beside narrow peaks and in dips. Those at the Fermi level are averaged over about 0.1 eV, so beside a steep edge they take in its tail.", "The rest of the states lies in shells that aren't named, such as most elements' outer s, or in no orbital, as between the atoms. Most metals' empty p shells aren't projected on, so their neighbours' counts and shares take in part of that weight.", "These states are calculated without spin–orbit coupling, which would split Au 5d and Sn 5p."], "caution": "The crystal's structure or ground state is in some doubt; see the notes after the results.", "values": {"filled_shells": {"Pd 4d": {"electrons_per_atom": 9.3, "centre_eV": -2.44, "lower_mark_eV": -4.5, "upper_mark_eV": -0.5}, "Au 5d": {"electrons_per_atom": 9.7, "centre_eV": -4.51, "lower_mark_eV": -5.7, "upper_mark_eV": -1.7}, "Sn 5s": {"electrons_per_atom": 1.3, "centre_eV": -8.19, "lower_mark_eV": -9.6, "upper_mark_eV": -1.7}, "Sn 5p": {"electrons_per_atom": 2.5, "centre_eV": -4.41, "lower_mark_eV": -6.3, "upper_mark_eV": -1.4}}, "states_at_the_fermi_level_per_eV_per_atom": 1.19, "mean_states_per_eV_per_atom_in_ranges_from_the_fermi_level": {"−1.5 to 0 eV": 1.71, "−0.3 to 0 eV": 1.73, "0 to 0.3 eV": 0.84, "0 to 1.5 eV": 0.4}, "shares_at_the_fermi_level_percent": {"Pd 4d": 92, "Sn 5p": 1, "Au 5d": 1, "Sn 5s": 1, "the rest": 5}, "states_at_the_fermi_level_per_eV_per_atom_of_its_element": {"Pd 4d": 1.24, "Au 5d": 0.18, "Sn 5s": 0.12, "Sn 5p": 0.26}}, "structure": {"cell": {"a": 9.133, "b": 5.628, "c": 9.584}, "sites": [["Pd", "2a", 0, 0, 0], ["Pd", "2a", 0, 0, 0.4997], ["Pd", "4c", 0.2463, 0, 0.1685], ["Pd", "4c", 0.2491, 0, 0.6689], ["Pd", "4d", 0, 0.2497, 0.7497], ["Pd", "4e", 0.5, 0.2488, 0.0876], ["Pd", "8f", 0.2484, 0.2487, 0.9191], ["Au", "2b", 0.5, 0, 0.3371], ["Sn", "2b", 0.5, 0, 0.8374]], "relaxed_in": "r²SCAN", "starting_structure": "a calculated one from the Alexandria database"}, "ground_state": {"method": "r²SCAN", "program": "our DFT code", "energy_above_hull_meV_per_atom": 40, "magnetic_order": "ferromagnetic", "kind_of_order_is_decided_in_this_method": false}, "notes_on_the_results": {"notes": ["Within 1.5 eV of the Fermi level the density of states, per eV and atom and averaged over about 0.1 eV, is highest (2.10) at −0.30 eV. Within 1.5 eV of the Fermi level it is lowest (0.25) at +0.95 eV.", "The remaining notes are on the crystal's structure and ground state.", "The magnetic order is undecided, since the lowest states are too close to rank with confidence. DFT often gives a metal weak moments that the real one lacks, so this one's may not be real."]}, "run_times": {"this_property": ["Our DFT code, r²SCAN single point with density of states (16 atoms, 256 k-points, 1,568-point k-mesh for the density of states, spin-polarised): 7.4 min on 16 vCPUs (Intel Xeon)."]}}